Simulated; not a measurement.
{"formula": "GdP5", "space_group": "P2_1/m", "property": "surface energy and band edges", "of": {"face": "(1 0 -1)", "termination": "2 P, with GdP2 at 1.83 Å beneath it as cut"}, "method": {"name": "r²SCAN on a slab, with HSE06 for the band edges that are marked so", "program": "dft", "known_error": "Magnets with a gap are untested, and on ten faces of other crystals ionisation energies were on average 0.8 eV too low in r²SCAN and 0.4 eV off in HSE06, and up to 1.7 and 1.1 too low."}, "notes": ["The slab was started in the crystal's magnetic order, and no other was tried at the face.", "The band edges given are the crystal's own.", "Broken P–P bonds may be left dangling, and a face that rebonds can have a far lower energy and other band edges.", "The surface stress is rough: in our test on one face of a metal, it went from 0.8 to 1.9 N/m with the mesh and the thickness.", "The moments are sizes, for each element's outermost atoms, however deep those lie. Each is within a sphere whose radius is about 0.4 of its atom's shortest bond, so a change in that bond at the face changes the value by that alone.", "The cut isn't flat, but goes round some atoms.", "The cut breaks 16.2 Gd–P (2.99 to 3.05 Å) and 3.2 P–P (2.21 Å) bonds per nm², for the two new faces together.", "The slab's atoms weren't shaken in DFT, so any distortion that orders the orbitals at the face may have been missed. In our tests with a U on six faces whose ions have a choice of orbitals, shaking lowered two surface energies, by 12 and 23%.", "The slab is bare and stoichiometric. A learned potential (PET-OMat, with Tb for Gd) chose its cut and starting positions, from which r²SCAN relaxed it, with its middle held. A reconstruction may have been missed.", "The remaining notes are on the crystal's structure and ground state.", "r²SCAN can choose the wrong magnetic order, or give one to a crystal that really has none."], "caution": "Some of these results are doubtful; see the notes after them.", "values": {"surface_energy_J_per_m2": 0.91, "ionisation_energy_eV": 5.48, "electron_affinity_eV": 5.21, "ionisation_energy_hse06_eV": 5.94, "electron_affinity_hse06_eV": 5.32, "work_function_eV": 4.89, "gap_at_face_eV": 0.0, "tensile_surface_stress_averaged_over_directions_N_per_m": 0.4, "outer_atoms_move_out_from_slab_middle_A": {"P": -0.42}, "moment_within_spheres_of_topmost_atoms_μB": {"Gd": 7.04}, "their_moment_within_spheres_in_the_crystal_μB": {"Gd": 7.04}}, "structure": {"cell": {"a": 4.987, "b": 9.468, "c": 5.395, "beta": 102.36}, "sites": [["Gd", "2e", 0.0059, 0.25, 0.3493], ["P", "2e", 0.2844, 0.25, 0.898], ["P", "4f", 0.2897, 0.5298, 0.4025], ["P", "4f", 0.3844, 0.5914, 0.0454]], "relaxed_in": "r²SCAN", "starting_structure": "a measured one from the Crystallography Open Database", "slab": {"atoms": 120, "thickness_A": 20.2, "surface_cell": {"a": 9.47, "b": 13.03, "gamma": 90.0}}}, "ground_state": {"method": "r²SCAN", "program": "dft", "energy_above_hull_meV_per_atom": 0, "magnetic_order": "antiferromagnetic"}, "notes_on_the_results": {"notes": ["Relaxing forms new P–P bonds of 2.20 Å in place of severed ones.", "It moves P atoms by up to 1.4 Å, so the values are of a face that has rearranged, and may no longer end as it was cut.", "The slab has no gap. That may be because its faces have states of their own, but also because its d or f electrons have filled other orbitals than in the crystal, so all its values are doubtful.", "In the slab's middle the Fermi level lies 0.3 eV above the crystal's gap. In a thick crystal, charge would pass between the face and the inside and bend the bands, so the ionisation energy and the affinity may be too high by about as much.", "HSE06 was run on a mesh that is coarse for a slab with no gap, so its band edges are less sure.", "Another cut of this face gives 0.79 J/m².", "The remaining notes are on the crystal's structure and ground state.", "In r²SCAN, a gap as narrow as this crystal's is often half the real one, or less."]}, "run_times": {"this_property": ["The learned potential PET-OMat, first guess at the structure, which DFT may not use (24 atoms): 9 s on 4 vCPUs (AMD EPYC).", "The learned potential PET-OMat, screening and relaxations of candidate slabs, 3 runs (at most 96 atoms): from 1.7 min (1 face) to 5.9 min (14 faces) on 16 vCPUs (Intel Xeon), summing to 9.3 min.", "r²SCAN relaxation in a fixed cell, 11 runs (spin-polarised, cell with vacuum): from 37 s (72 atoms, 15 k-points, 2 steps) to 6.4 min (120 atoms, 12 k-points, 6 steps) on 16 vCPUs, summing to 33 min.", "r²SCAN single point, 20 runs (spin-polarised): from 7 s (24 atoms, 81 k-points) to 8.6 min (120 atoms, 30 k-points, cell with vacuum) on 16 vCPUs, summing to 29 min.", "r²SCAN single point with band energies, 5 runs (spin-polarised): from 11 s (24 atoms, 45 k-points, bands at 1 k-point) to 6.3 min (72 atoms, 18 k-points, bands at 22 k-points, cell with vacuum) on 16 vCPUs, summing to 18 min.", "r²SCAN single point with band energies (24 atoms, 16 k-points, bands at 1 k-point, spin-polarised): 17 s on 4 vCPUs (Intel Xeon).", "HSE06 single point with band energies, 2 runs (24 atoms, 16 k-points, bands at 2 k-points, spin-polarised): 22 to 70 s each on 16 vCPUs.", "PBEsol+U single point, 2 runs (24 atoms, 6 k-points, spin-polarised): 10 s each on 4 vCPUs (AMD EPYC).", "PBEsol+U search for the lowest filling of the orbitals (24 atoms, 6 k-points, spin-polarised, light settings): 33 s on 4 vCPUs (AMD EPYC).", "HSE06 single point with band energies (24 atoms, 16 k-points, bands at 5 k-points, spin-polarised): 49 s on 16 vCPUs (AMD EPYC).", "HSE06 single point, 4 runs (spin-polarised, cell with vacuum): from 1.7 min (48 atoms, 6 k-points) to 22 min (72 atoms, 4 k-points) on 16 vCPUs, summing to 28 min.", "HSE06 single point (72 atoms, 6 k-points, spin-polarised, cell with vacuum): 7.0 min on 32 vCPUs (Intel Xeon).", "Together these used 36 vCPU-hours.", "These runs were for 5 cuts of its faces together."]}}